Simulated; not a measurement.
{"formula": "Cu5Al3", "space_group": "Cmmm", "property": "relaxed structure and formation energy", "method": {"name": "r²SCAN", "program": "dft", "known_error": "On alloys and other crystals with few anions or none in our tests, it missed measured formation enthalpies by 0.05 eV per atom and volumes by 1.5% on average. Its competing phases and elements may have used one too. Put on one zero, their energies agreed within 0.13 meV per atom in nine of ten, but about one magnetic run in fifty ended in another state."}, "notes": ["A learned potential took the relaxation's first steps, and DFT finished it. No distortion of lower symmetry was looked for, except any that an order of spins or orbitals brings, so the crystal may be unstable against one.", "The hull is built from a list of measured and predicted phases of these elements, in the same method. Most of those were relaxed by a learned potential and then loosely by DFT, which in a few left the potential's cell as it was.", "In our tests the cohesive energies of 22 transition metals missed by 0.4 eV per atom on average, and a compound carries its elements' errors in proportion.", "The states at the Fermi level are averaged over about 0.1 eV.", "A label such as Cu1 counts that element's sites, in the structure's order.", "The formation energy is relative to fcc Cu and fcc Al.", "Our list of phases has no other structure of this formula, so none was compared."], "structure": {"cell": {"a": 5.983, "b": 8.163, "c": 4.083}, "sites": [["Cu", "2a", 0, 0, 0], ["Cu", "4e", 0.25, 0.25, 0], ["Cu", "4h", 0.2666, 0, 0.5], ["Al", "2b", 0.5, 0, 0], ["Al", "4j", 0, 0.2361, 0.5]], "relaxed_in": "r²SCAN", "before_relaxation": {"source": "a calculated one from the Alexandria database", "space_group": "Cmmm", "cell": {"a": 6.06, "b": 8.274, "c": 4.115}, "sites": [["Cu", "2a", 0, 0, 0], ["Cu", "4e", 0.25, 0.25, 0], ["Cu", "4h", 0.2666, 0, 0.5], ["Al", "2b", 0.5, 0, 0], ["Al", "4j", 0, 0.2361, 0.5]]}}, "values": {"formation_energy_eV_per_atom": -0.221, "energy_above_hull_meV_per_atom": 12, "cohesive_energy_eV_per_atom": 4.0, "band_gap_eV": 0.0, "states_at_fermi_level_per_eV_per_atom": 0.18, "unenhanced_sommerfeld_coefficient_mJ_per_K2_per_mol_of_atoms": 0.42, "density_g_per_cm3": 6.64, "volume_Å3_per_atom": 12.46, "magnetic_order": "none", "dimensions_of_bonding": 3, "is_polar": false, "nearest_neighbours_Å": {"Cu–Al": 2.47, "Cu–Cu": 2.53}, "neighbours": {"Cu1": "8 Cu (4 at 2.53 and 4 at 2.59 Å) and 4 Al at 2.81 Å", "Cu2": "6 Cu (2 at 2.53 and 4 at 2.89 Å) and 6 Al at 2.53 Å", "Cu3": "6 Al (2 at 2.47, 2 at 2.50 and 2 at 2.57 Å) and 7 Cu (2 at 2.59, 1 at 2.79 and 4 at 2.89 Å)", "Al1": "8 Cu (4 at 2.47 and 4 at 2.53 Å) and 4 Al at 2.97 Å", "Al2": "10 Cu at 2.50 to 2.81 Å and 4 Al (2 at 2.97 and 2 at 3.00 Å)"}, "lowest_mixture_of_other_formulas": [{"formula": "Cu9Al4", "space_group": "P-43m", "share_of_atoms": 0.65, "formation_energy_eV_per_atom": -0.23, "structure_is_from": "the Materials Project"}, {"formula": "CuAl", "space_group": "C2/m", "share_of_atoms": 0.35, "formation_energy_eV_per_atom": -0.238, "structure_is_from": "the Materials Project"}], "energy_above_that_mixture_meV_per_atom": 12}, "notes_on_the_results": {"notes": ["The relaxed crystal is itself among the listed phases, one from Alexandria.", "No lower state came from starting with parallel spins."]}, "run_times": {"relaxation_and_ground_state": ["The learned potential PET-MAD, first guess at the structure, which DFT may not use (8 atoms): 11 s on 4 vCPUs (AMD EPYC).", "r²SCAN single point, 5 runs (8 atoms): from 9 s (288 k-points, light settings) to 17 s (864 k-points) on 4 vCPUs (AMD EPYC), summing to 64 s.", "r²SCAN relaxation, 2 runs (8 atoms, 7 steps): 10 s (420 k-points) and 13 s (864 k-points) on 16 vCPUs (AMD EPYC).", "r²SCAN single point with band energies (8 atoms, 480 k-points, bands at 346 k-points): 6 s on 16 vCPUs (AMD EPYC).", "Together these used 13 vCPU-minutes."]}}